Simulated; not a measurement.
{"series": "A molecule parts over two of the surface's atoms (the etchant: HCl; the proton's relay: none; the surface: bare bixbyite In₂O₃(111); the atoms to which its halves are drawn: In and O; the earlier steps' gas: HCl)", "what_changes": "the number of earlier steps on that atom", "about": "These values are gathered from the members' own records, and the series may have further members that aren't given here. A pair of members is compared in the methods that have both. The methods disagree on it if two put it in opposite orders, each by more than any stated margin, and it's otherwise too close to tell if one is within that margin. Signs are counted likewise. A percentage is null where the mean size is within the margin. Agreement between methods doesn't show that they're right.", "quantities": [{"quantity": "the adsorption energy, in eV", "methods_and_checks": ["Plane-wave PAW DFT on slabs in VASP 6.6.1, with no zero-point terms. A learned potential proposed the structures, r²SCAN+rVV10 converged them, and any other method is a single point on those. This sort of step hasn't been checked against measurements. Where 17 saddles from the same search were set against experiments, mostly for small molecules on silicon and metals, r²SCAN+rVV10's energy from the gas was off by 0.38 eV on average (70% of their mean size), and too low in 16. These checks, and any counts of repeated searches, are from calculations in our DFT code, another code. The quickest 26 of 28 steps that were searched afresh in both codes had the same sort of outcome, though in one a search found only a part of the path. Their r²SCAN+rVV10 barriers and other energies differed by a mean 0.018 eV (under 2%), and by at most 0.05 eV but for two reaction energies (0.13 and 0.28 eV), whose searches probably found different products. The other 2 weren't compared. RPBE has no dispersion term, so can put a state that dispersion binds, as it does a large adsorbed molecule, far too high. The methods' agreement is therefore also counted without it."], "members": [{"member": "1", "note": "Its own record lists a doubt.", "r²SCAN+rVV10": -0.61, "HSE06-D3(BJ)": -0.59, "rev-vdW-DF2": -0.49, "RPBE": -0.02}, {"member": "2", "note": "Its own record lists a doubt. It counts from a form of the surface 0.10 eV below the prepared one.", "r²SCAN+rVV10": -0.6, "HSE06-D3(BJ)": -0.6, "rev-vdW-DF2": -0.53, "RPBE": -0.17}], "agreement": {"margin": 0.03, "all methods but RPBE": {"on_each_member's_sign": {"agree": 2, "disagree": 0}, "on_each_pair's_order": {"agree": 0, "disagree": 0, "too_close_to_tell": 1}}, "all methods": {"on_each_member's_sign": {"agree": 1, "disagree": 0, "too_close_to_tell": 1}, "on_each_pair's_order": {"agree": 0, "disagree": 0, "too_close_to_tell": 1}}, "HSE06-D3(BJ) against r²SCAN+rVV10": {"on_each_member's_sign": {"agree": 2, "disagree": 0}, "on_each_pair's_order": {"agree": 0, "disagree": 0, "too_close_to_tell": 1}, "mean_difference": 0.01, "mean_absolute_difference_as_percent_of_the_mean_size": 1.7, "mean_absolute_difference_in_changes_between_members_as_percent_of_their_mean_size": null}, "rev-vdW-DF2 against r²SCAN+rVV10": {"on_each_member's_sign": {"agree": 2, "disagree": 0}, "on_each_pair's_order": {"agree": 0, "disagree": 0, "too_close_to_tell": 1}, "mean_difference": 0.095, "mean_absolute_difference_as_percent_of_the_mean_size": 15.7, "mean_absolute_difference_in_changes_between_members_as_percent_of_their_mean_size": null}, "RPBE against r²SCAN+rVV10": {"on_each_member's_sign": {"agree": 1, "disagree": 0, "too_close_to_tell": 1}, "on_each_pair's_order": {"agree": 0, "disagree": 0, "too_close_to_tell": 1}, "mean_difference": 0.51, "mean_absolute_difference_as_percent_of_the_mean_size": 84.3, "mean_absolute_difference_in_changes_between_members_as_percent_of_their_mean_size": null}}}]}